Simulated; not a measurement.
{"formula": "BaP2TeO8", "space_group": "R32", "property": "effective masses", "method": {"name": "r²SCAN without spin–orbit coupling or phonons, as the bare bands' conductivity masses, averaged over each edge's carriers at 300 K", "program": "The DFT code and BoltzTraP2 26.3.1"}, "notes": ["A carrier's mass is the harmonic mean over directions.", "The distance to the next band is the least at one k-point, among the states within 0.1 eV of the edge.", "Spin–orbit coupling on its heavy atoms can change the masses markedly.", "Coordinates of k are in the reciprocal axes of the conventional cell.", "The remaining notes are on the crystal's structure and ground state.", "The gap in r²SCAN is typically 20 to 30% too narrow, by our tests.", "With spin–orbit coupling a gap in r²SCAN is usually too narrow, so it needn't be nearer the real one than the gap without."], "caution": "Some of these results are doubtful; see the notes after them.", "structure": {"cell": {"a": 4.898, "c": 23.916}, "sites": [["Ba", "3a", 0, 0, 0], ["P", "6c", 0, 0, 0.2465], ["Te", "3b", 0, 0, 0.5], ["O", "6c", 0, 0, 0.3098], ["O", "18f", 0.0156, 0.3064, 0.2251]], "relaxed_in": "r²SCAN", "starting_structure": "a calculated one from the Alexandria database"}, "values": {"electron_mass_mₑ": 3.8, "electron_masses_by_direction_mₑ": {"in the ab plane": 4.4, "along c": 3.1}, "electron_density_of_states_mass_mₑ": 5.2, "effective_density_of_conduction_states_at_300_K_per_cm3": 3e+20, "conduction_bottom_at": "near k = (0, 0, 0.33)", "distance_to_the_next_conduction_band_eV": 0.0, "hole_mass_mₑ": 7.7, "hole_masses_by_direction_mₑ": {"in the ab plane": 9.6, "along c": 5.5}, "hole_density_of_states_mass_mₑ": 14, "effective_density_of_valence_states_at_300_K_per_cm3": 1.3e+21, "valence_top_at": "zone-boundary point k = (0.5, 0, 0.5)", "distance_to_the_next_valence_band_eV": 0.5}, "ground_state": {"method": "r²SCAN", "program": "dft", "energy_above_hull_meV_per_atom": 79, "magnetic_order": "none"}, "notes_on_the_results": {"on_the_method": {"known_error": "We have no test on bands as narrow as its electrons' and holes', whose masses depend strongly on the functional, and whose real carriers often hop as small polarons."}}, "run_times": {"this_property": ["r²SCAN single point with band energies, 3 runs (12 atoms, 64 k-points): from 7 s (bands at 1 k-point) to 13 s (bands at 42 k-points) on 4 vCPUs (AMD EPYC), summing to 30 s.", "r²SCAN single point with band energies, 3 runs (12 atoms, 64 k-points): from 15 s (bands at 257 k-points) to 20 s (bands at 320 k-points) on 16 vCPUs (AMD EPYC), summing to 52 s.", "BoltzTraP2, band interpolation and Boltzmann transport (12 atoms, 3 bands, 284 irreducible k-points): 4 s on 4 vCPUs (AMD EPYC).", "Together these used 16 vCPU-minutes."]}}